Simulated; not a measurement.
{"formula": "Li4MnNp3Se8", "space_group": "R-3m", "property": "Bader charges", "method": {"name": "r²SCAN, with Bader's analysis of the density", "program": "our DFT code", "known_error": "In our tests on over 100 crystals, our DFT code's and VASP's mean charges of an element differed by 0.01 e in the median, and by about 0.3 e at most, in perchlorates, where our DFT code's match a calculation with all the electrons."}, "notes": ["A Bader charge is not an oxidation state: in a salt it's usually smaller, and in an alloy it also counts how the atoms share the space.", "Our own script averages the atoms' charges, and gives any maximum of the density on a bond between two like atoms of a non-metal or metalloid to those atoms.", "Electrons between the atoms, as in an electride, count as an atom's unless the density has a maximum there.", "The values leave out spin–orbit coupling.", "The remaining notes are on the crystal's structure and ground state.", "A partly filled 5f shell has several states in r²SCAN, and a calculation can end in one that is up to 0.1 eV per atom above the lowest, with another gap and another ranking of the magnetic orders.", "The ground state's moments on neptunium are the spins alone, without the orbital moments that spin–orbit coupling brings. The real moments on neptunium, and their order, may be quite different, or they may vanish.", "Without a U, r²SCAN can turn an insulating sulfide or selenide with moments into a metal, as r²SCAN did GaV₄S₈ in our tests, though most such metals had no gap in HSE06 either.", "r²SCAN can give a metal moments that are too large, or that the real one lacks, and can choose the wrong order."], "caution": "The crystal's structure or ground state is in some doubt; see the notes after the results.", "structure": {"cell": {"a": 8.12, "c": 19.513}, "sites": [["Li", "3a", 0, 0, 0], ["Li", "9e", 0.5, 0, 0], ["Mn", "3b", 0, 0, 0.5], ["Np", "9d", 0.5, 0, 0.5], ["Se", "6c", 0, 0, 0.2528], ["Se", "18h", 0.1619, 0.8381, 0.5839]], "relaxed_in": "r²SCAN", "starting_structure": "a calculated one from the Alexandria database"}, "values": {"mean_charges_e": {"Li": 0.91, "Mn": 1.19, "Np": 1.82, "Se": -1.29}, "mean_basin_volumes_Å3": {"Li": 4.1, "Mn": 13.4, "Np": 20.9, "Se": 34.9}}, "ground_state": {"method": "r²SCAN", "program": "our DFT code", "energy_above_hull_meV_per_atom": 13, "magnetic_order": "antiferromagnetic"}, "notes_on_the_results": {"notes": ["The remaining notes are on the crystal's structure and ground state.", "The Mn ions lie on a symmetry axis and, by a rough count from the net moment, may have their d level partly filled, and no run started from a Jahn–Teller distortion that alternates from ion to ion. So r²SCAN could have missed a gap that needs such a distortion, or an order of the orbitals or charges.", "The ground state's Fermi level lies about 0.3 eV below a gap of about 0.8 eV, with 2 holes between them for every 32 atoms. r²SCAN puts the filled 5f levels of neptunium too high and the empty ones too low, which can close a gap."]}, "run_times": {"this_property": ["Our DFT code, r²SCAN single point with Bader charges (32 atoms, 338 k-points, spin-polarised): 4.0 min on 16 vCPUs (Intel Xeon)."]}}